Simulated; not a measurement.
{"formula": "Mg2GeO4", "space_group": "Imma", "property": "point defect", "of": {"defect": "Li on Mg's site", "site": ["Mg", "4e", 0, 0.25, 0.6396]}, "method": {"name": "r²SCAN supercell at one k-point, searched from several starting structures in PBEsol, relaxed in VASP, given its energies by single points in our DFT code, corrected for its size, and set against HSE06's band edges", "program": "VASP 6.6.1 for the supercells' structures, with our DFT code for their energies, our DFT code for the band edges and the permittivity, and pydefect 0.10.1 for the correction", "known_error": "Twenty-four acceptors' levels were 0.26 eV from measured ones on average, and mostly too deep, and localised holes were up to 0.8 eV too deep; formation energies were 0.5 eV off for Schottky and Frenkel pairs, nearly all in halides, and a like calculation of neutral oxygen vacancies was 0.8 eV off. All those tests but the oxygen vacancies' had VASP's energies for the supercells, and not our DFT code's. The cells weren't relaxed again in our DFT code, which would usually change the energies only slightly. A capture's relaxation and emission peak are more sensitive to that."}, "notes": ["The remaining notes are on the crystal's structure and ground state.", "The gap in r²SCAN is typically 20 to 30% too narrow, by our tests."], "caution": "Some of these results are doubtful; see the notes after them.", "values": {"host_band_gap_eV": 4.93, "stable_charges": [0, -1], "further_charges_may_be_stable": true, "transition_levels": [{"charges": "0/-1", "above_valence_band_eV": 1.65, "below_conduction_band_eV": 3.27, "kind": "hole localised at the defect"}], "formation_energy_with_fermi_level_at_valence_band_top_eV": {"+1": null, "0": 1.51, "-1": 3.17}, "formation_energy_with_fermi_level_in_mid_gap_eV": 0.71, "growth_for_these_energies": {"favours_the_defect": "most", "chemical_potentials_from_elements_at_0_K_eV": {"Li": -3.0, "Mg": -4.99}, "in_equilibrium_with": ["the phases into which the crystal would decompose, in its place", "O₂ gas at 1000 K and 1 bar", "solid MgGeO₃ from the Materials Project", "solid Mg₁₄Ge₅O₂₄ from the Materials Project", "solid Li₂GeO₃ from the Materials Project"]}, "unpaired_electrons": {"0": 1, "-1": 0}, "capture_of_a_carrier": {"charge_before": 0, "captures": "electron", "zero_phonon_line_eV": 3.27, "relaxation_energy_eV": 1.35, "mean_phonon_energy_meV": 66, "huang_rhys_factor": 20.5, "classical_barrier_to_nonradiative_capture_eV": 0.68, "emission_peak_if_radiative_eV": 1.92, "emission_width_at_300_K_eV": 0.76}}, "structure": {"cell": {"a": 5.891, "b": 5.871, "c": 8.355}, "sites": [["Mg", "4c", 0.25, 0.25, 0.25], ["Mg", "4e", 0, 0.25, 0.6396], ["Ge", "4a", 0, 0, 0], ["O", "8h", 0, 0.0141, 0.2208], ["O", "8i", 0.2221, 0.25, 0.0007]], "relaxed_in": "r²SCAN", "starting_structure": "a guess, made by putting other elements into another crystal's structure, and relaxing or resizing it with learned potentials"}, "ground_state": {"method": "r²SCAN", "program": "our DFT code", "energy_above_hull_meV_per_atom": 52, "magnetic_order": "none"}, "notes_on_the_results": {"notes": ["Charges from +3 to −1 were calculated, in a supercell of 84 atoms whose images lie 10.2 Å apart. There, at one mean-value k-point, away from Γ, VASP relaxed 15 defect structures with PBEsol, and then, with r²SCAN, the best at each charge that the defect held. A relaxation stops, often at its first step in the second functional, once it is predicted to gain under 4 meV more in the first or 8 meV in the second, and that gain is counted. One that runs out of steps may have up to 50 meV left. The size correction (after Kumagai and Oba) uses a static permittivity of 7.1 to 12.8 by axis. Of two sites it is on the one that is lowest at a charge of −1, by 0.35 eV in PBEsol. Its other charges were started only there, and on another site its levels may differ.", "Aligned by the mean electrostatic potential, HSE06's valence-band top lies 0.87 eV below r²SCAN's, and its conduction-band bottom 0.27 eV above r²SCAN's, whose gap is 3.78 eV with the supercell's settings. Unless it is said below, a deep level stays put while those edges move, so its depth changes by that edge's shift.", "The formation energies and levels are from single points in our DFT code with r²SCAN, at the same k-point, on the structures that VASP relaxed: the perfect cell's and the defect's at charges of +1, 0 and −1, and also as the trapped hole distorts it. The elements' energies are our DFT code's too, as the chemical potentials are. The structures, the spins, the orbitals that decide which states count and the relaxation that follows a capture are VASP's. So are r²SCAN's own gap and band edges above, and the energy by which the perfect crystal traps a carrier, which therefore compares only roughly with the energies here.", "At the level (0/−1) the hole is localised on a single O (one with 1 Ge, 1 Li and 2 Mg neighbours). Its energy is taken from the orbital that it empties, in the distorted cell with that orbital filled, since r²SCAN would spread it out, and moves with the valence-band top from r²SCAN to HSE06. It isn't known whether the defect can turn positive, since no starting structure put a second hole into the first one's distortion.", "At a charge of −1, it has 4 O at 1.91 to 2.07 Å, where Mg had 4 O at 1.94 to 2.01 Å. At a charge of 0 the defect has the localised hole. 77% of its orbital is on one O. The O's bond to Ge, of 1.82 Å, lengthens by 0.12 Å, its bond to Li, of 1.91 Å, lengthens by 0.07 Å, and its 2 bonds to Mg, of 2.02 Å, lengthen by 0.15 Å.", "At a charge of +1 it or the atoms near it can rearrange, but the best such structure that was found didn't come out stable: it has 4 O at 1.88 to 2.05 Å, where Mg had 4 O at 1.94 to 2.01 Å, and one O atom has moved 0.8 Å off its site, and two O have formed a bond of 1.55 Å.", "These energies put the crystal 34 meV per atom above its competing phases of other formulas, so it is taken as level with them, which narrows the chemical potentials' range or fixes them.", "At a charge of 0 the defect can capture an electron from the conduction-band bottom, which frees 3.27 eV. The atoms then move, by 1.6 amu^½ Å in mass-weighted distance, and give 1.35 eV to phonons, so the emission peaks at 1.92 eV. Of that relaxation, 0.41 eV is the correction for the cell's size, mostly for the ions' polarisation beyond it. The motion and its forces are only those within the cell. By the forces that set off that motion, the phonons' mean energy is 66 meV, and so the Huang–Rhys factor is 20. That makes the band 0.70 eV wide at half its height in the cold, and 0.76 eV at 300 K. The two states' parabolas cross 0.68 eV up, which is the classical barrier to capture without light. Any error in HSE06's gap passes into these energies. Stiff modes rule the phonons' mean energy, so the Huang–Rhys factor is a lower bound. In our tests in GaN, this method's emission peaks were 0.15 to 0.9 eV too low.", "By this method a hole also traps itself in the perfect crystal, by 0.80 eV, so no more than the rest of its depth binds it to the defect.", "O₂ is taken as no richer than at 1000 K and 1 bar, and all else is at 0 K. With the Fermi level less than 1.76 eV below the conduction-band bottom its energy is below zero, so it would form until it had pushed the Fermi level back.", "Only the nearest neighbours are listed, so longer bonds may be left out. HSE06 often makes so wide a gap too narrow, by a few tenths of an eV or, in the widest, by over 2 eV, so levels may lie further from one edge or both than is given, and one just inside the true gap may be missed. The edges' error also passes into the formation energies of charged states, and of those with a shallow or localised carrier.", "With two or more holes, this defect may have a lower structure than the search found, since two O atoms can then bond, and not every pair was tried. So the values that this is likeliest to change aren't given, and the others are for the structures that were found.", "The remaining notes are on the crystal's structure and ground state.", "The crystal lies 52 meV per atom above another structure of this formula, a measured one (COD 9010486) in space group Fd-3m."]}, "run_times": {"this_property": ["Our DFT code, r²SCAN single point (14 atoms, 72 k-points): 4 s on 4 vCPUs (AMD EPYC).", "Our DFT code, HSE06 single point with band energies (14 atoms, 48 k-points, bands at 2 k-points): 36 s on 16 vCPUs (AMD EPYC).", "Our DFT code, r²SCAN single point with band energies (14 atoms, 5×5×5 k-mesh, bands at 4 k-points): 5 s on 4 vCPUs (AMD EPYC).", "Our DFT code, r²SCAN DFPT Γ-point phonons, permittivity and Born charges with their ground state (14 atoms, 72 k-points, further k-points of its own for the field's response): 20 s on 16 vCPUs (AMD EPYC).", "pydefect, finite-size charge corrections, 21 runs: 2 to 4 s each on 4 vCPUs (Intel Xeon), summing to 47 s.", "Our DFT code, r²SCAN single point, 5 runs (84 atoms, 1 k-point): from 11 s to 48 s (spin-polarised) on 4 vCPUs (Intel Xeon), summing to 2.0 min.", "Our DFT code, r²SCAN single point with band energies (14 atoms, 5×5×5 k-mesh, bands at 16 k-points): 10 s on 4 vCPUs (Intel Xeon).", "Its runs, timed or not, include those on the perfect crystal, and any on an element, but not those behind its hull of competing phases."]}}